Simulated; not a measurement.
{"formula": "CoNi3As2", "space_group": "Ibam", "property": "electric field gradients and quadrupole couplings", "method": {"name": "r²SCAN", "program": "our DFT code", "known_error": "In our tests on 74 crystals, none a known magnet or with a U, 83 quadrupole couplings lay typically 10% from the measured ones, but small ones can be far off, and in four salts with nearly degenerate d orbitals Fe's Mössbauer splittings were mostly 1.6 to 3 times too large."}, "notes": ["The gradients are for atoms at rest. Vzz is the tensor's principal value of largest size. A coupling is the size of eQVzz/h, for the isotope's tabulated quadrupole moment Q (Stone, IAEA, INDC(NDS)-0833, 2021). A site's number counts its element's sites in the structure's order.", "The gradients are those of the magnetic state, whose order, uneven filling of the orbitals or slight distortion can give a site a gradient or an asymmetry that the structure's symmetry forbids. Where it makes a site's atoms differ, the largest is given. An NQR line leaves out the hyperfine field of that order, which would split it.", "The remaining notes are on the crystal's structure and ground state.", "r²SCAN puts the magnetic metals Cr, Fe and Co too low in energy beside many of their compounds, so one that has been made can seem unstable, most of all where that element is among its competing phases."], "caution": "Some of these results are doubtful; see the notes after them.", "values": {"sites": {"Co": {"Vzz_1e21_V_per_m2": 0.45, "asymmetry": 0.9, "isotope": "59Co", "quadrupole_coupling_size_MHz": 4.52, "highest_NQR_line_MHz": 0.884}, "Ni1": {"Vzz_1e21_V_per_m2": 1.77, "asymmetry": 0.04, "isotope": "61Ni", "quadrupole_coupling_size_MHz": 6.94, "highest_NQR_line_MHz": 3.47}, "Ni2": {"Vzz_1e21_V_per_m2": -1.17, "asymmetry": 0.61, "isotope": "61Ni", "quadrupole_coupling_size_MHz": 4.6, "highest_NQR_line_MHz": 2.44}, "As": {"Vzz_1e21_V_per_m2": -8.55, "asymmetry": 0.13, "Vzz_axis": "at 13° to its shortest bond (to Ni)", "isotope": "75As", "quadrupole_coupling_size_MHz": 64.3, "highest_NQR_line_MHz": 32.3}}}, "structure": {"cell": {"a": 5.049, "b": 11.465, "c": 5.084}, "sites": [["Co", "4a", 0, 0, 0.25], ["Ni", "4b", 0.5, 0, 0.25], ["Ni", "8j", 0.245, 0.3303, 0], ["As", "8j", 0.2414, 0.1316, 0]], "relaxed_in": "r²SCAN", "starting_structure": "a calculated one from the Alexandria database"}, "ground_state": {"method": "r²SCAN", "program": "our DFT code", "energy_above_hull_meV_per_atom": 71, "magnetic_order": "antiferromagnetic", "kind_of_order_is_decided_in_this_method": false}, "notes_on_the_results": {"notes": ["Among the atoms of As, Vzz lies along 2 different directions.", "By Löwdin's projections, As's p orbital along the axis of Vzz holds 1.32 electrons, and the two across it 1.26 each on average. These counts move charge from anions to cations, so they compare only between sites with like neighbours, and to about 0.03 electron. In our tests an imbalance of under 0.2 electron followed the gradient poorly.", "The gradient at Ni1 and Ni2 is less sure than the known error says. In our repeats of gradients over 0.3 × 10²¹ V/m² that passed our other checks, our DFT code's and VASP's sizes differed by over a quarter at 17 of 48 sites of Ni and 12 of 44 of Ir, against 4% of all others.", "At Co, Ni1 and Ni2, a coarser mesh of k-points may change the gradient by up to a quarter, or by 0.04 × 10²¹ V/m² where it is small.", "Where the asymmetry is near 1, Vzz's sign and axis say little.", "The remaining notes are on the crystal's structure and ground state.", "The magnetic order is undecided, since the lowest states are too close to rank with confidence. DFT often gives a metal weak moments that the real one lacks, so this one's may not be real."]}, "run_times": {"this_property": ["Our DFT code, r²SCAN single point with electric field gradients, 2 runs (12 atoms, spin-polarised): 1.9 min (600 k-points) and 3.1 min (1,600 k-points) on 16 vCPUs (AMD EPYC).", "Our DFT code, r²SCAN single point (12 atoms, 600 k-points, spin-polarised): 2.5 min on 16 vCPUs (AMD EPYC).", "Together these used 2.0 vCPU-hours."]}}